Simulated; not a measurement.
{"formula": "LiFeSiO4", "space_group": "Pc", "property": "magnetic ground state among collinear orders", "method": {"name": "r²SCAN+U (U = 2.5 eV on Fe)", "program": "dft", "known_error": "On oxides and halides with a U in our tests, it told rightly whether a magnet has a net moment or is an antiferromagnet in 158 of 184, missed measured ordered moments by 0.3 μB on average, and gave an order to 10 of 11 that really have none. Its competing phases and elements may have used one too. Put on one zero, their energies agreed within 0.13 meV per atom in nine of ten, but about one magnetic run in fifty ended in another state."}, "notes": ["The moments are spins alone, and a site's is that within a sphere whose radius is about 0.4 of its atom's shortest bond.", "A label such as O1 counts that element's sites, in the structure's order.", "In our tests on oxides, the gap in r²SCAN with a U missed measured ones by 0.5 eV on average, and was about as often too wide as too narrow."], "caution": "Some of these results are doubtful; see the notes after them.", "values": {"magnetic_order": "antiferromagnetic", "kind_of_order_is_decided_in_this_method": true, "net_moment_μB_per_formula_unit": 0.0, "site_moments_μB": {"Fe": [3.82, -3.82], "O1": [0.11, -0.11], "O2": [0.13, -0.13], "O3": [0.12, -0.12], "O4": [0.13, -0.13]}, "list_of_orders": [{"order": "the ground state's order (spins opposed in none of the Fe–Fe pairs at 4.29 Å, all at 4.33 Å, none at 5.38 Å, all at 5.42 Å and none at 5.54 Å)", "energy_meV_per_magnetic_atom": -6.6}, {"order": "spins opposed in none of the Fe–Fe pairs at 4.29 Å, all at 4.33 Å, all at 5.38 Å, none at 5.42 Å and all at 5.54 Å", "energy_meV_per_magnetic_atom": -6.4}, {"order": "spins opposed in all of the Fe–Fe pairs at 4.29 Å, none at 4.33 Å, all at 5.38 Å, none at 5.42 Å and none at 5.54 Å", "energy_meV_per_magnetic_atom": -5.8}, {"order": "spins opposed in all of the Fe–Fe pairs at 4.29 Å, none at 4.33 Å, none at 5.38 Å, all at 5.42 Å and all at 5.54 Å", "energy_meV_per_magnetic_atom": -5.5}, {"order": "parallel spins", "energy_meV_per_magnetic_atom": 0}]}, "structure": {"cell": {"a": 4.966, "b": 5.541, "c": 7.764, "beta": 128.98}, "sites": [["Li", "2a", 0, 0.1655, 0], ["Fe", "2a", 0.2467, 0.336, 0.7478], ["Si", "2a", 0.7453, 0.3321, 0.251], ["O", "2a", 0.036, 0.1756, 0.473], ["O", "2a", 0.4001, 0.3614, 0.2317], ["O", "2a", 0.6331, 0.2065, 0.0235], ["O", "2a", 0.8987, 0.3979, 0.772]], "relaxed_in": "r²SCAN+U (U = 2.5 eV on Fe)", "starting_structure": "a calculated one from the Materials Project"}, "ground_state": {"method": "r²SCAN+U", "program": "dft", "energy_above_hull_meV_per_atom": 82}, "notes_on_the_results": {"notes": ["By their coarse meshes of k-points, the list's energies can be several meV off.", "Another structure of this formula, one from the Materials Project in space group R3, lies 62 meV per atom below the crystal.", "Spins are parallel out to 4.29 Å, and opposed in all of the Fe–Fe pairs at 4.33 Å and in all at 4.97 Å. The spins form alternating (100) layers, 3.9 Å apart.", "This is the lowest state found from 13 collinear starts. The list's distances and energies, per Fe, are from rougher runs with fewer k-points, on the structure relaxed from parallel spins. With the full k-points, and relaxed only where that promised a gain, this state lies 6.6 meV per Fe below parallel spins. Relaxing this order promised next to no gain, so its structure is the one to which the parallel start relaxed. The list leaves out further states, from −5.1 up."]}}